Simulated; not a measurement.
{"formula": "Sr2Zn2O2TeS", "space_group": "P3m1", "property": "Seebeck coefficient against doping and temperature", "of": {"carriers": "holes"}, "method": {"name": "Boltzmann equation at a constant relaxation time, on r²SCAN's bands with spin–orbit coupling", "program": "The DFT code and BoltzTraP2 26.3.1", "known_error": "In our tests on 18 doped crystals with gaps under 1 eV in r²SCAN, it missed 76 measured coefficients by 24 μV/K in the median, and nine in ten by under 100. Our checks add no k-points between the lines that a note describes, so a value can occasionally be off by several times what they show, above all where many bands cross near an edge, as in a supercell."}, "notes": ["Each mass is that of one parabolic band with as many holes and the same conductivity or Seebeck coefficient. Those are of the holes alone, and count the undoped crystal's own among them.", "While one sign of carrier conducts, the coefficient depends on how the relaxation time changes with energy, and not on its length. The second set of values has scattering in proportion to the density of states, which in doped crystals missed measurements by more, nearly always falling short, and sometimes had the wrong sign.", "The highest power factor is sought among the dopings of 10¹⁷ to 10²¹ per cm³ that give the coefficient the carriers' own sign, and leave the Fermi level within 0.5 eV of the gap.", "Doping only moves the Fermi level in the static crystal's bands, which is crude at 10²¹ per cm³. Phonon drag and polarons are left out, and whether the crystal can be so doped or so heated isn't calculated.", "The remaining notes are on the crystal's structure and ground state.", "The gap of an oxide of Zn, Cd, In or tetravalent Sn in r²SCAN is often half the real one.", "With spin–orbit coupling a gap in r²SCAN is usually too narrow, so it needn't be nearer the real one than the gap without."], "caution": "Some of these results are doubtful; see the notes after them.", "values": {"net_doping_per_cm3": [1e+18, 1e+19, 1e+20, 1e+21], "seebeck_coefficient_microvolt_per_K": {"300 K": [424, 226, 52, null], "600 K": [485, 287, 100, null], "900 K": [476, 327, 138, null]}, "seebeck_coefficient_with_scattering_by_density_of_states_microvolt_per_K": {"300 K": [413, 215, 34, null], "600 K": [465, 266, 73, null], "900 K": [416, 298, 104, null]}, "seebeck_coefficient_by_axis_microvolt_per_K": {"a": {"300 K": [424, 226, 52, null], "600 K": [485, 287, 100, null], "900 K": [480, 327, 138, null]}, "c": {"300 K": [null, null, null, null], "600 K": [null, null, null, null], "900 K": [-749, null, null, null]}}, "conductivity_over_relaxation_time_1e18_per_ohm_m_s": {"300 K": [0.081, 0.79, 6.4, null], "600 K": [0.07, 0.69, 5.8, null], "900 K": [0.064, 0.6, 5.2, null]}, "conductivity_over_relaxation_time_by_axis_1e18_per_ohm_m_s": {"a": {"300 K": [0.12, 1.2, 9.6, null], "600 K": [0.1, 1.0, 8.6, null], "900 K": [0.096, 0.89, 7.7, null]}, "c": {"300 K": [null, null, null, null], "600 K": [null, null, null, null], "900 K": [0.00061, null, null, null]}}, "undoped_seebeck_coefficient_microvolt_per_K": {"600 K": -83, "900 K": -87}, "undoped_seebeck_coefficient_with_scattering_by_density_of_states_microvolt_per_K": {"600 K": -358, "900 K": -238}, "undoped_seebeck_coefficient_by_axis_microvolt_per_K": {"a": {"600 K": -32, "900 K": -59}, "c": {"600 K": -847, "900 K": -597}}, "undoped_conductivity_over_relaxation_time_1e18_per_ohm_m_s": {"600 K": 0.00093, "900 K": 0.024}, "undoped_conductivity_over_relaxation_time_by_axis_1e18_per_ohm_m_s": {"a": {"600 K": 0.0013, "900 K": 0.034}, "c": {"600 K": 0.00017, "900 K": 0.0037}}, "undoped_carriers_of_each_sign_per_cm3": {"600 K": 5900000000000000.0, "900 K": 1.7e+17}, "fermi_level_below_the_valence_band_top_eV": {"300 K": [-0.08, -0.01, 0.12, null], "600 K": [-0.19, -0.07, 0.1, null], "900 K": [-0.33, -0.15, 0.08, null]}, "conductivity_mass_in_electron_masses": {"300 K": [0.35, 0.35, 0.44, null], "600 K": [0.4, 0.41, 0.49, null], "900 K": [0.47, 0.47, 0.55, null]}, "seebeck_mass_in_electron_masses": {"300 K": [0.58, 0.56, 0.38, null], "600 K": [0.47, 0.46, 0.39, null], "900 K": [0.43, 0.42, 0.39, null]}, "highest_power_factor_over_relaxation_time_1e10_W_per_m_K2_s": {"300 K": 4.4, "600 K": 7.5, "900 K": 10}, "doping_at_that_power_factor_per_cm3": {"300 K": 2e+19, "600 K": 4e+19, "900 K": 6e+19}, "seebeck_coefficient_at_that_power_factor_microvolt_per_K": {"300 K": 174, "600 K": 177, "900 K": 177}, "gap_of_these_bands_eV": 0.86}, "structure": {"cell": {"a": 4.063, "c": 11.906}, "sites": [["Sr", "1a", 0, 0, 0], ["Sr", "1b", "1/3", "2/3", 0.4688], ["Zn", "1c", "2/3", "1/3", 0.2556], ["Zn", "1c", "2/3", "1/3", 0.7865], ["O", "1c", "2/3", "1/3", 0.4139], ["O", "1c", "2/3", "1/3", 0.9453], ["Te", "1a", 0, 0, 0.6895], ["S", "1b", "1/3", "2/3", 0.1912]], "relaxed_in": "r²SCAN", "starting_structure": "a calculated one from the Open Quantum Materials Database"}, "ground_state": {"method": "r²SCAN", "program": "dft", "energy_above_hull_meV_per_atom": 26, "magnetic_order": "none"}, "notes_on_the_results": {"notes": ["The undoped crystal's own electrons and holes change the coefficient by 10 μV/K or more up to 10¹⁸ per cm³ at 900 K, and the second set's often at heavier doping and lower temperature too. Those values hang on the gap, and on giving electrons and holes the same relaxation time. r²SCAN usually makes a gap too narrow. HSE06 gives these bands a gap of 1.30 eV.", "The bands have a gap of 0.86 eV, against a gap of 1.14 eV without spin–orbit coupling.", "Within 0.3 eV of their top, the valence bands have maxima at Γ (one valley).", "The sums count the calculated bands' states within 1.2 eV of the band edges, with BoltzTraP2's limit on the Fermi function's argument (fd._FD_XMAX) set to 60. For the second set, our script finds the mean squared velocity at each energy in bins of 0.005 meV, on up to eight randomly shifted k-meshes.", "BoltzTraP2 interpolated the bands from 69 k-points that symmetry leaves distinct, and misses further points near the edges by about 1 meV. The crystal's lattice planes lie up to 11.9 Å apart, so each k-point near a band edge was put on a line of 12 across the zone, at right angles to those planes. As a check, the sums were repeated with lines of half as many, and with a Fourier series that is smoother from one line to the next, each time with other random shifts. That changes the given tables of Seebeck coefficients and conductivities by 4% or less, with a coefficient's size taken as at least 86 μV/K and at most 500. Any that it changes by over 5%, or doesn't give, is null, as is an axis's coefficient wherever its conductivity is. So is any mass or power factor that rests on one, or itself changes by over 10%, or whose best doping isn't settled.", "The undoped values hang on the gap, and the coefficient above all on the assumption that electrons and holes have the same relaxation time. At 600 K they hold only for a perfect crystal, since a real one's defects can outnumber so few carriers. At 300 K so few carriers cross the gap that they aren't given.", "A Seebeck coefficient is also null where the Fermi level would lie over 0.5 eV beyond the gap, which wasn't calculated.", "The values without an axis are for grains of all orientations side by side. It can conduct under 5% as well along c as it does at best, so the coefficient there is of little use, and a few carriers of the other sign can set it."]}, "run_times": {"this_property": ["r²SCAN+SOC single point with band energies, 3 runs (8 atoms, 72 k-points): from 7 s (bands at 31 k-points) to 12 s (bands at 28 k-points) on 16 vCPUs (AMD EPYC), summing to 30 s.", "r²SCAN+SOC single point with band energies (8 atoms, 72 k-points, bands at 21 k-points): 75 s on 4 vCPUs (Intel Xeon).", "BoltzTraP2, band interpolation and Boltzmann transport, 3 runs (8 atoms, 6 bands): from 7 s to 7 s (both of those: 69 irreducible k-points) on 4 vCPUs (AMD EPYC), summing to 21 s.", "BoltzTraP2, band interpolation and search for valleys (8 atoms, 6 bands, 54 irreducible k-points): 2 s on 4 vCPUs (Intel Xeon).", "Together these used 15 vCPU-minutes."]}}